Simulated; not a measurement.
{"formula": "YNbSn", "space_group": "P4/nmm", "property": "magnetic ground state among collinear orders", "method": {"name": "r²SCAN", "program": "dft", "known_error": "On metals with no moment on V to Ni or in an f shell in our tests, it told rightly whether a magnet has a net moment or is an antiferromagnet in 4 of 7, gave moments to 7 of 18 that have no magnetic order, and made weak magnets' moments several times too large. Its competing phases and elements may have used any of our builds. Put on one zero, their energies agreed within 0.13 meV per atom in nine of ten, but about one magnetic run in fifty ended in another state."}, "notes": ["The moments are spins alone, and a site's is that within a sphere whose radius is about 0.4 of its atom's shortest bond.", "The values with spin–orbit coupling rest on a further run, with no atom moved and the spins started along c. All the others leave it out.", "The polarisation is averaged over about 0.1 eV.", "r²SCAN can give a metal moments that are too large, or that the real one lacks, and can choose the wrong order."], "caution": "Some of these results are doubtful; see the notes after them.", "values": {"magnetic_order": "ferromagnetic", "kind_of_order_is_decided_in_this_method": true, "net_moment_μB_per_formula_unit": 0.64, "magnetisation_T": 0.1, "site_moments_μB": {"Y": 0.21, "Nb": 0.08}, "spin_polarisation_at_fermi_level_percent": 36, "with_spin_orbit": {"sizes_of_spin_moments_μB": {"Y": 0.2}, "net_spin_moment_μB_per_formula_unit": 0.61}, "without_it_on_the_same_k_points": {"sizes_of_spin_moments_μB": {"Y": 0.2}, "net_spin_moment_μB_per_formula_unit": 0.61}, "list_of_orders": [{"order": "parallel spins", "energy_meV_per_magnetic_atom": 0}, {"order": "spins opposed in all of the Y–Y pairs at 6.47 Å", "energy_meV_per_magnetic_atom": 5.3}, {"order": "no moments", "energy_meV_per_magnetic_atom": 71}]}, "structure": {"origin_choice": 2, "cell": {"a": 4.192, "c": 8.197}, "sites": [["Y", "2c", 0.25, 0.25, 0.3508], ["Nb", "2a", 0.75, 0.25, 0], ["Sn", "2c", 0.25, 0.25, 0.7514]], "relaxed_in": "r²SCAN", "starting_structure": "a calculated one from the Alexandria database"}, "ground_state": {"method": "r²SCAN", "program": "dft", "energy_above_hull_meV_per_atom": 49}, "notes_on_the_results": {"notes": ["By their coarse meshes of k-points, the list's energies can be several meV off.", "This is the lowest state found from eight collinear starts. The list's distances and energies, per Y, are from rougher runs with fewer k-points, on the structure relaxed from parallel spins. With the full k-points, and relaxed only where that promised a gain, the best other state lies 4.9 meV per Y higher."]}}